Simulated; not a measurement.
{"formula": "Ba3SrTa2O9", "space_group": "P6_3/m", "property": "relaxed structure and formation energy", "method": {"name": "r²SCAN", "program": "dft", "known_error": "On oxides and halides in our tests, it missed measured formation enthalpies by 0.07 eV per atom and volumes by 1% on average. Its competing phases and elements may have used any of our builds. Put on one zero, their energies agreed within 0.13 meV per atom in nine of ten, but about one magnetic run in fifty ended in another state."}, "notes": ["A learned potential took the relaxation's first steps, and DFT finished it. No distortion of lower symmetry was looked for, except any that an order of spins or orbitals brings, so the crystal may be unstable against one.", "The values with spin–orbit coupling rest on a further run, with no atom moved. All the others leave it out.", "The hull is built from a list of measured and predicted phases of these elements, in the same method. Most of those were relaxed by a learned potential and then loosely by DFT, which in a few left the potential's cell as it was.", "In our tests the cohesive energies of 22 transition metals missed by 0.4 eV per atom on average, and a compound carries its elements' errors in proportion.", "A label such as Ba1 counts that element's sites, in the structure's order.", "The formation energy is relative to bcc Ba, fcc Sr (ferromagnetic in r²SCAN, unlike the real metal; the moments lower that metal by about 8 meV per Sr atom), bcc Ta and O₂ molecules.", "In a wide-gap oxide of Ti, V, Nb, Ta, Mo or W, the gap in r²SCAN is typically 0 to 15% below the measured edge of absorption, by our tests."], "structure": {"cell": {"a": 6.084, "c": 15.465}, "sites": [["Ba", "2a", 0, 0, 0.25], ["Ba", "4f", "1/3", "2/3", 0.1194], ["Sr", "2b", 0, 0, 0], ["Ta", "4f", "1/3", "2/3", 0.6544], ["O", "6h", 0.4758, 0.0452, 0.25], ["O", "12i", 0.1147, 0.3551, 0.5986]], "relaxed_in": "r²SCAN", "before_relaxation": {"source": "a measured one from the Crystallography Open Database", "space_group": "P6_3/m", "cell": {"a": 6.078, "c": 15.336}, "sites": [["Ba", "2a", 0, 0, 0.25], ["Ba", "4f", "1/3", "2/3", 0.1162], ["Sr", "2b", 0, 0, 0], ["Ta", "4f", "1/3", "2/3", 0.6538], ["O", "6h", 0.4777, 0.045, 0.25], ["O", "12i", 0.1191, 0.3567, 0.5968]]}}, "values": {"formation_energy_eV_per_atom": -3.275, "energy_above_hull_meV_per_atom": 0, "cohesive_energy_eV_per_atom": 6.57, "band_gap_eV": 4.67, "gap_is_direct": false, "least_direct_gap_eV": 4.69, "density_g_per_cm3": 6.74, "volume_Å3_per_atom": 16.52, "magnetic_order": "none", "formation_energy_with_spin_orbit_eV_per_atom": -3.274, "band_gap_with_spin_orbit_eV": 4.61, "least_direct_gap_with_spin_orbit_eV": 4.63, "dimensions_of_bonding": 3, "is_polar": false, "nearest_neighbours_Å": {"Ta–O": 1.89, "Sr–O": 2.44, "Ba–O": 2.68}, "neighbours": {"Ba1": "12 O (3 at 2.77, 6 at 3.02 and 3 at 3.34 Å) [distorted BaO₁₂ anticuboctahedron]", "Ba2": "6 O (3 at 2.68 and 3 at 2.85 Å) [3 more O at 3.44 Å]", "Sr": "6 O at 2.44 Å [SrO₆ octahedron, angles 85 to 95°]", "Ta": "6 O (3 at 1.89 and 3 at 2.14 Å) [TaO₆ octahedron, uneven bonds, angles 77 to 101°]", "O1": "2 Ta at 2.14 Å (87° apart) and 4 Ba (1 at 2.77, 2 at 2.85 and 1 at 3.34 Å)", "O2": "1 Ta at 1.89 Å, 1 Sr at 2.44 Å and 2 Ba at 2.68 and 3.02 Å"}, "shortest_distances_of_other_pairs_Å": {"Ta–Ta": 2.96, "Ba–Ta": 3.55, "Ba–Sr": 3.87}, "lowest_mixture_of_other_formulas": [{"formula": "Ba4Sr2Ta2O11", "space_group": "P1", "share_of_atoms": 0.518, "formation_energy_eV_per_atom": -3.202, "structure_is_from": "our own calculations"}, {"formula": "Ba5Ta4O15", "space_group": "P-3m1", "share_of_atoms": 0.436, "formation_energy_eV_per_atom": -3.315, "structure_is_from": "the Materials Project"}, {"formula": "Sr4Ta2O9", "space_group": "P2_1/c", "share_of_atoms": 0.045, "formation_energy_eV_per_atom": -3.276, "structure_is_from": "Alexandria"}], "energy_above_that_mixture_meV_per_atom": -20}, "measured": ["Measured at an unlisted temperature: a = 6.078 Å and c = 15.336 Å (Acta Crystallographica C 39, 829, 1983; COD 2020162). The relaxed volume is 1.0% larger. In the measured cell, the relaxed fractional coordinates put every atom within 0.05 Å of its measured place.", "Measured: volume 16.35 Å³/atom (diffraction)."], "notes_on_the_results": {"notes": ["Through its 12 O, Ba1 shares faces with 6 Ba, 2 Sr and 6 Ta, and corners with 6 Ba. Through its 6 O, Ba2 shares faces with 4 Ba, edges with 3 Ta, and corners with 3 Sr and 3 Ta. Through its 6 O, Sr shares faces with 2 Ba, and corners with 6 Ba and 6 Ta. Through its 6 O, Ta shares faces with 3 Ba and 1 Ta, edges with 3 Ba, and corners with 3 Ba and 3 Sr.", "Another structure of this formula, one from the Materials Project in space group P-3m1, lies 2 meV per atom above the crystal, which counts as a tie, and its volume is about 6% smaller.", "The relaxed crystal is itself among the listed phases, one from the Materials Project, and the Materials Project or the COD lists a sample in its space group.", "No moments survive from a start with parallel spins.", "The band gap is indirect, from a point near k = (0.18, 0.07, 0) to Γ. At their nearest, the two edges' k-points lie 0.26 Å⁻¹ apart. The least direct gap lies at Γ. Here k is in the reciprocal axes of the conventional cell."]}, "run_times": {"relaxation_and_ground_state": ["The learned potential PET-MAD, first guess at the structure, which DFT may not use (30 atoms): 12 s on 4 vCPUs (AMD EPYC).", "r²SCAN single point, 2 runs (30 atoms, 32 k-points): 15 s and 18 s (spin-polarised) on 4 vCPUs (AMD EPYC).", "r²SCAN single point (30 atoms, 108 k-points): 9 s on 16 vCPUs (AMD EPYC).", "r²SCAN relaxation (30 atoms, 32 k-points, 5 steps): 13 s on 16 vCPUs (AMD EPYC).", "r²SCAN single point with band energies, 3 runs (30 atoms, 32 k-points): from 8 s (bands at 14 k-points) to 16 s (bands at 51 k-points) on 16 vCPUs (AMD EPYC), summing to 33 s.", "r²SCAN+SOC single point with band energies (30 atoms, 32 k-points, bands at 9 k-points): 18 s on 16 vCPUs (AMD EPYC).", "Together these used 22 vCPU-minutes."]}}